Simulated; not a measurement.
{"formula": "Ni3Fe2V(PO4)6", "space_group": "R3", "property": "electric field gradients and quadrupole couplings", "method": {"name": "r²SCAN+U (U = 2.4 eV on Ni, 2.5 eV on Fe and 1 eV on V)", "program": "our DFT code", "known_error": "In our tests on 74 crystals, none a known magnet or with a U, 83 quadrupole couplings lay typically 10% from the measured ones, but small ones can be far off, and in four salts with nearly degenerate d orbitals Fe's Mössbauer splittings were mostly 1.6 to 3 times too large."}, "notes": ["The gradients are for atoms at rest. Vzz is the tensor's principal value of largest size. A coupling is the size of eQVzz/h, for the isotope's tabulated quadrupole moment Q (Stone, IAEA, INDC(NDS)-0833, 2021). A site's number counts its element's sites in the structure's order.", "The gradients are those of the magnetic state, whose order, uneven filling of the orbitals or slight distortion can give a site a gradient or an asymmetry that the structure's symmetry forbids. Where it makes a site's atoms differ, the largest is given. An NQR line leaves out the hyperfine field of that order, which would split it.", "The remaining notes are on the crystal's structure and ground state.", "r²SCAN+U can choose the wrong magnetic order, or give one to a crystal that really has none."], "caution": "Some of these results are doubtful; see the notes after them.", "values": {"sites": {"Ni1": {"Vzz_1e21_V_per_m2": 0.73, "asymmetry": 0.0, "isotope": "61Ni", "quadrupole_coupling_size_MHz": 2.87, "highest_NQR_line_MHz": 1.43}, "Ni2": {"Vzz_1e21_V_per_m2": 0.48, "asymmetry": 0.0, "isotope": "61Ni", "quadrupole_coupling_size_MHz": 1.88, "highest_NQR_line_MHz": 0.942}, "Ni3": {"Vzz_1e21_V_per_m2": 0.55, "asymmetry": 0.0, "isotope": "61Ni", "quadrupole_coupling_size_MHz": 2.17, "highest_NQR_line_MHz": 1.08}, "Fe1": {"Vzz_1e21_V_per_m2": -1.72, "asymmetry": 0.0}, "Fe2": {"Vzz_1e21_V_per_m2": -2.81, "asymmetry": 0.0}, "V": {"Vzz_1e21_V_per_m2": 0.69, "asymmetry": 0.0, "Vzz_axis": "along c", "isotope": "51V", "quadrupole_coupling_size_MHz": 0.868, "highest_NQR_line_MHz": 0.186}, "P1": {"Vzz_1e21_V_per_m2": 3.85, "asymmetry": 0.9}, "P2": {"Vzz_1e21_V_per_m2": 4.81, "asymmetry": 0.81}, "O1": {"Vzz_1e21_V_per_m2": -9.34, "asymmetry": 0.97, "isotope": "17O", "quadrupole_coupling_size_MHz": 5.78, "highest_NQR_line_MHz": 1.54}, "O2": {"Vzz_1e21_V_per_m2": 10.2, "asymmetry": 0.61, "isotope": "17O", "quadrupole_coupling_size_MHz": 6.32, "highest_NQR_line_MHz": 1.78}, "O3": {"Vzz_1e21_V_per_m2": 9.6, "asymmetry": 0.1, "isotope": "17O", "quadrupole_coupling_size_MHz": 5.94, "highest_NQR_line_MHz": 1.78}, "O4": {"Vzz_1e21_V_per_m2": 9.63, "asymmetry": 0.31, "isotope": "17O", "quadrupole_coupling_size_MHz": 5.96, "highest_NQR_line_MHz": 1.76}, "O5": {"Vzz_1e21_V_per_m2": 9.12, "asymmetry": 0.41, "isotope": "17O", "quadrupole_coupling_size_MHz": 5.64, "highest_NQR_line_MHz": 1.64}, "O6": {"Vzz_1e21_V_per_m2": 10.0, "asymmetry": 0.36, "isotope": "17O", "quadrupole_coupling_size_MHz": 6.19, "highest_NQR_line_MHz": 1.81}, "O7": {"Vzz_1e21_V_per_m2": -9.32, "asymmetry": 1.0, "isotope": "17O", "quadrupole_coupling_size_MHz": 5.77, "highest_NQR_line_MHz": 1.53}, "O8": {"Vzz_1e21_V_per_m2": 10.3, "asymmetry": 0.63, "isotope": "17O", "quadrupole_coupling_size_MHz": 6.38, "highest_NQR_line_MHz": 1.79}}}, "structure": {"cell": {"a": 8.545, "c": 19.934}, "sites": [["Ni", "3a", 0, 0, 0], ["Ni", "3a", 0, 0, 0.2144], ["Ni", "3a", 0, 0, 0.4979], ["Fe", "3a", 0, 0, 0.3586], ["Fe", "3a", 0, 0, 0.8581], ["V", "3a", 0, 0, 0.709], ["P", "9b", 0.0377, 0.6692, 0.7728], ["P", "9b", 0.0375, 0.3689, 0.2706], ["O", "9b", 0.0041, 0.8368, 0.7796], ["O", "9b", 0.0164, 0.186, 0.2907], ["O", "9b", 0.0194, 0.1898, 0.6659], ["O", "9b", 0.1315, 0.6743, 0.8366], ["O", "9b", 0.1359, 0.6784, 0.7093], ["O", "9b", 0.1485, 0.4559, 0.2102], ["O", "9b", 0.1616, 0.6719, 0.0952], ["O", "9b", 0.1665, 0.4836, 0.5938]], "relaxed_in": "r²SCAN+U (U = 2.4 eV on Ni, 2.5 eV on Fe and 1 eV on V)", "starting_structure": "a calculated one from the Alexandria database"}, "ground_state": {"method": "r²SCAN+U", "program": "our DFT code", "energy_above_hull_meV_per_atom": 109, "magnetic_order": "ferrimagnetic", "kind_of_order_is_decided_in_this_method": false}, "notes_on_the_results": {"notes": ["By Löwdin's projections, V's d orbitals hold 3.07 electrons, and dxy + dx²−y² − (dxz + dyz)/2 − dz² is +0.02, with z along the axis of Vzz. These counts move charge from anions to cations, so they compare only between sites with like neighbours, and to about 0.03 electron. A positive imbalance makes Vzz more positive, but uneven p orbitals, which aren't counted, often outweigh it.", "The gradient at Ni1, Ni2 and Ni3 is less sure than the known error says. In our repeats of gradients over 0.3 × 10²¹ V/m² that passed our other checks, our DFT code's and VASP's sizes differed by over a quarter at 17 of 48 sites of Ni and 12 of 44 of Ir, against 4% of all others.", "At Ni1, Ni2, Ni3, Fe1, Fe2, P1, P2, O1, O2, O3, O4, O5, O6, O7 and O8, a coarser mesh of k-points may change the gradient by up to a quarter, or by 0.04 × 10²¹ V/m² where it is small.", "Where the asymmetry is near 1, Vzz's sign and axis say little.", "The remaining notes are on the crystal's structure and ground state.", "The magnetic order is undecided, since the lowest states are too close to rank with confidence.", "The electrons with a U may settle in several states, and this is the lowest that a search found in this cell.", "The ground state's Fermi level lies about 0.1 eV below a gap of about 1.0 eV, with 1 hole between them for every 36 atoms.", "The crystal comes out as a metal with its U, which suits insulators: a U favours moments, and an order of charges or orbitals that would open a gap can be missed."]}, "run_times": {"this_property": ["Our DFT code, r²SCAN+U single point with electric field gradients, 2 runs (36 atoms, spin-polarised): 2.2 min (5×5×5 k-mesh) and 4.9 min (324 k-points) on 16 vCPUs (Intel Xeon).", "Our DFT code, r²SCAN+U single point (36 atoms, 6×6×6 k-mesh, spin-polarised): 3.5 min on 16 vCPUs (Intel Xeon).", "Together these used 2.8 vCPU-hours."]}}